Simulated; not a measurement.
{"formula": "AgSnO(AsO4)", "space_group": "C2/c", "property": "point defect", "of": {"defect": "Sn on Ag's site"}, "method": {"name": "r²SCAN supercell at one k-point, searched from several starting structures in PBEsol, relaxed in VASP, given its energies by single points in our DFT code, corrected for its size, and set against HSE06's band edges", "program": "VASP 6.6.1 for the supercells' structures, with our DFT code for their energies, our DFT code for the band edges and the permittivity, and pydefect 0.10.1 for the correction", "known_error": "This sort of defect wasn't checked systematically, but donors' levels deeper than 0.1 eV were 0.4 eV from measured ones on average, and anion vacancies' 0.6 eV; formation energies were 0.5 eV off for Schottky and Frenkel pairs, nearly all in halides, and a like calculation of neutral oxygen vacancies was 0.8 eV off. All those tests but the oxygen vacancies' had VASP's energies for the supercells, and not our DFT code's. The cells weren't relaxed again in our DFT code, which would usually change the energies only slightly."}, "notes": ["Charges from +3 to +1 were calculated, in a supercell of 80 atoms whose images lie 10.4 Å apart. There, at one mean-value k-point, away from Γ, VASP relaxed ten defect structures with PBEsol, and then, with r²SCAN, the best at each charge that the defect held. A relaxation stops, often at its first step in the second functional, once it is predicted to gain under 4 meV more in the first or 8 meV in the second, and that gain is counted. One that runs out of steps may have up to 50 meV left. The size correction (after Kumagai and Oba) uses a static permittivity of 9.2 to 11.6 by axis.", "Only the nearest neighbours are listed, so longer bonds may be left out.", "The remaining notes are on the crystal's structure and ground state.", "r²SCAN puts Cu's and Ag's filled d levels too high, so such a compound's gap is typically 0.8 to 1.5 eV too narrow, and can close."], "caution": "Some of these results are doubtful; see the notes after them.", "values": {"host_band_gap_eV": 2.3, "stable_charges": [1, 0], "further_charges_may_be_stable": true, "transition_levels": [{"charges": "+1/0", "above_valence_band_eV": 2.25, "below_conduction_band_eV": 0.04, "kind": "shallow donor"}], "formation_energy_with_fermi_level_at_valence_band_top_eV": {"+1": 0.7, "0": 2.96}, "formation_energy_with_fermi_level_in_mid_gap_eV": 1.85, "growth_for_these_energies": {"chemical_potentials_from_elements_at_0_K_eV": {"Sn": -3.51, "Ag": 0.0}, "in_equilibrium_with": ["elemental Ag", "solid SnO₂ from the Materials Project", "solid SnAs₂O₇ (structure by analogy)", "solid Ag₃AsO₄ (structure by analogy)"]}}, "structure": {"cell": {"a": 6.998, "b": 9.05, "c": 7.32, "beta": 114.95}, "sites": [["Ag", "4e", 0, 0.3321, 0.25], ["Sn", "4a", 0, 0, 0], ["As", "4e", 0, 0.6819, 0.25], ["O", "4e", 0, 0.0788, 0.25], ["O", "8f", 0.1032, 0.2114, 0.6235], ["O", "8f", 0.1838, 0.4315, 0.9159]], "relaxed_in": "r²SCAN", "starting_structure": "a calculated one from the Alexandria database"}, "ground_state": {"method": "r²SCAN", "program": "our DFT code", "energy_above_hull_meV_per_atom": 2, "magnetic_order": "none"}, "notes_on_the_results": {"notes": ["Aligned by the mean electrostatic potential, HSE06's valence-band top lies 0.92 eV below r²SCAN's, and its conduction-band bottom 0.35 eV above r²SCAN's, whose gap is 1.02 eV with the supercell's settings. These values leave out spin–orbit coupling, which narrows the ground state's gap by 0.05 eV. Unless it is said below, a deep level stays put while those edges move, so its depth changes by that edge's shift.", "The formation energies and levels are from single points in our DFT code with r²SCAN, at the same k-point, on the structures that VASP relaxed: the perfect cell's and the defect's at a charge of +1. The elements' energies are our DFT code's too, as the chemical potentials are. The structures, the spins, the orbitals that decide which states count and the band masses are VASP's. So are r²SCAN's own gap and band edges above.", "The level (+1/0) is shallow: no supercell had that charge, and a hydrogen-like model with a calculated band mass of 0.32 free-electron masses binds it by roughly 0.043 eV.", "At a charge of +1, it has 5 O at 2.14 to 2.55 Å, where Ag had 7 O at 2.29 to 2.74 Å (of which 2 O are now 2.77 Å away).", "By these energies the crystal can't form from O₂ at 1000 K and 1 bar (−1.10 eV for O), so, of the growths that its competing phases allow, the one that needs the least of that gas is taken, whether or not it is the best. These energies put the crystal 2 meV per atom above its competing phases of other formulas, which is within the functional's error, so it is taken as level with them, which narrows the chemical potentials' range or fixes them.", "No run was made at a charge of 0, so a deeper state there isn't ruled out. No run was made at a negative charge, since the search stops where PBEsol shows no level of the defect's own for more electrons, so such a state isn't ruled out."]}, "run_times": {"this_property": ["Our DFT code, r²SCAN single point (16 atoms, 45 k-points): 6 s on 4 vCPUs (AMD EPYC).", "Our DFT code, HSE06 single point with band energies (16 atoms, 84 k-points, bands at 2 k-points): 1.9 min on 16 vCPUs (AMD EPYC).", "Our DFT code, r²SCAN single point with band energies (16 atoms, 100 k-points, bands at 4 k-points): 13 s on 4 vCPUs (AMD EPYC).", "Our DFT code, r²SCAN DFPT Γ-point phonons, permittivity and Born charges with their ground state (16 atoms, 120 k-points, further k-points of its own for the field's response): 1.8 min on 16 vCPUs (AMD EPYC).", "pydefect, finite-size charge corrections, 13 runs: 2 to 3 s each on 4 vCPUs (AMD EPYC), summing to 30 s.", "Our DFT code, r²SCAN single point, 2 runs (80 atoms, 1 k-point): 96 s and 97 s (charged cell) on 4 vCPUs (Intel Xeon).", "Its runs, timed or not, include those on the perfect crystal, and any on an element, but not those behind its hull of competing phases."]}}